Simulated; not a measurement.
{"formula": "KCu4AsS4", "space_group": "P2_1", "property": "point defect", "of": {"defect": "Mg on Cu's site", "site": ["Cu", "2a", 0.4242, 0.1156, 0.8739]}, "method": {"name": "HSE06 supercell at one k-point, with the atoms held where r²SCAN left them after a search in PBEsol, and corrected for its size", "program": "VASP 6.6.1, with our DFT code for the band gap and the permittivities, and pydefect 0.10.1 for the correction"}, "notes": ["This Mg has its usual valence at a charge of +1, so at −1 the last electrons may be trapped on the host's atoms beside it, or lie in its own 3s shell. Only the nearest neighbours are listed, so longer bonds may be left out.", "The remaining notes are on the crystal's structure and ground state.", "r²SCAN puts Cu's and Ag's filled d levels too high, so such a compound's gap is typically 0.6 to 1.1 eV too narrow, and can close."], "caution": "Some of these results are doubtful; see the notes after them.", "values": {"host_band_gap_eV": 2.25, "stable_charges": [1, -1], "further_charges_may_be_stable": true, "transition_levels": [{"charges": "+1/-1", "above_valence_band_eV": 1.54, "below_conduction_band_eV": 0.7}]}, "structure": {"cell": {"a": 6.498, "b": 6.388, "c": 9.571, "beta": 102.97}, "sites": [["K", "2a", 0.1749, 0, 0.1363], ["Cu", "2a", 0.1347, 0.4907, 0.3889], ["Cu", "2a", 0.2065, 0.143, 0.5462], ["Cu", "2a", 0.4242, 0.1156, 0.8739], ["Cu", "2a", 0.48, 0.8543, 0.514], ["As", "2a", 0.3014, 0.6392, 0.7474], ["S", "2a", 0.0375, 0.4421, 0.6017], ["S", "2a", 0.1138, 0.9059, 0.8082], ["S", "2a", 0.3438, 0.4379, 0.9481], ["S", "2a", 0.4391, 0.622, 0.341]], "relaxed_in": "r²SCAN", "starting_structure": "a measured one from the Crystallography Open Database"}, "ground_state": {"method": "r²SCAN", "program": "our DFT code", "energy_above_hull_meV_per_atom": 21, "magnetic_order": "none"}, "notes_on_the_results": {"notes": ["Charges from +1 to −1 were calculated, in a supercell of 80 atoms whose images lie 12.1 Å apart. There, at one mean-value k-point, away from Γ, VASP relaxed 14 defect structures with PBEsol, and then, with r²SCAN, the best at each charge that the defect held. A relaxation stops, often at its first step in the second functional, once it is predicted to gain under 4 meV more in the first or 8 meV in the second, and that gain is counted. One that runs out of steps may have up to 50 meV left. The size correction (after Kumagai and Oba) uses a static permittivity of 9.0 to 13.6 by axis. Of three sites it is on the one that is lowest at a charge of +1, by 0.29 and 0.40 eV in PBEsol. Its other charges were started only there, and on another site its levels may differ. Of the four sites that Cu has, only three were calculated.", "VASP then ran HSE06 on four of the defect's structures and on the perfect cell, with the atoms held. Those are the states that were stable in r²SCAN or might become so, and the hybrid hasn't tested any other charge. The valence-band top is the perfect cell's highest level, moved by r²SCAN's step from its k-point to the true top, and the gap of 2.2 eV is HSE06's by our DFT code.", "As the Fermi level rises through the gap, the defect's charge goes from +1 to −1. (+1/−1) lies 1.54 eV above the valence-band top and 0.70 eV below the conduction-band bottom. It takes more than one electron at once, but there the charge 0 lies 0.09 eV higher, so near that a negative U isn't shown.", "Counting from the valence-band top, the study from r²SCAN's energies, in the same gap, has (+1/0) at 1.43 eV; (0/−1) unsettled at 1.67 eV. That study's energy at a charge of 0 isn't plain r²SCAN's, whose self-interaction tends to spread a carrier. The trapped electron's energy is taken from its orbital, as calculated in the same structure without that carrier. Not all of that study's levels are settled.", "At a charge of +1, it has 4 S at 2.40 to 2.45 Å, where Cu had 4 S at 2.28 to 2.42 Å. At a charge of −1, it has 4 S at 2.36 to 2.52 Å, where Cu had 4 S at 2.28 to 2.42 Å, and one S atom has moved 1.1 Å off its site.", "With self-interaction taken out, the study in r²SCAN traps an electron 0.81 eV from the conduction-band bottom, at a charge of 0. Methods can differ by half an eV or more on such a carrier, even on one structure."], "on_the_method": {"known_error": "Twenty donors' levels were 0.13 eV from measured ones on average, but the eight deeper than 0.1 eV were 0.3 off and the worst 1.2."}}, "run_times": {"this_property": ["Our DFT code, r²SCAN single point (20 atoms, 24 k-points): 24 s on 4 vCPUs (AMD EPYC).", "Our DFT code, HSE06 single point with band energies (20 atoms, 48 k-points, bands at 4 k-points): 4.7 min on 32 vCPUs (AMD EPYC).", "Our DFT code, r²SCAN single point with band energies (20 atoms, 48 k-points, bands at 4 k-points): 16 s on 4 vCPUs (AMD EPYC).", "Our DFT code, r²SCAN DFPT Γ-point phonons, permittivity and Born charges with their ground state (20 atoms, 60 k-points, further k-points of its own for the field's response): 3.3 min on 16 vCPUs (AMD EPYC).", "pydefect, finite-size charge corrections, 23 runs: 2 to 4 s each on 4 vCPUs, summing to 62 s.", "Its runs, timed or not, include those on the perfect crystal, and the semilocal search for the defect's structures."]}}